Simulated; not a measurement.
{"formula": "Hg3ZrS2Cl6", "space_group": "P-3m1", "property": "Bader charges", "method": {"name": "r²SCAN+rVV10, with Bader's analysis of the density", "program": "our DFT code", "known_error": "In our tests on over 100 crystals, our DFT code's and VASP's mean charges of an element differed by 0.01 e in the median, and by about 0.3 e at most, in perchlorates, where our DFT code's match a calculation with all the electrons."}, "notes": ["A Bader charge is not an oxidation state: in a salt it's usually smaller, and in an alloy it also counts how the atoms share the space.", "Our own script averages the atoms' charges, and gives any maximum of the density on a bond between two like atoms of a non-metal or metalloid to those atoms.", "The values leave out spin–orbit coupling.", "The remaining notes are on the crystal's structure and ground state.", "The gap of a halide in r²SCAN+rVV10 is typically 25 to 35% too narrow, by our tests."], "structure": {"cell": {"a": 7.435, "c": 6.943}, "sites": [["Hg", "3e", 0.5, 0, 0], ["Zr", "1b", 0, 0, 0.5], ["S", "2d", "1/3", "2/3", 0.1578], ["Cl", "6i", 0.1581, 0.8419, 0.7013]], "relaxed_in": "r²SCAN+rVV10", "starting_structure": "a calculated one from the Alexandria database"}, "values": {"mean_charges_e": {"Hg": 0.71, "Zr": 2.45, "S": -0.36, "Cl": -0.65}, "mean_basin_volumes_Å3": {"Hg": 22.9, "Zr": 11.6, "S": 27.4, "Cl": 31.6}}, "ground_state": {"method": "r²SCAN+rVV10", "program": "our DFT code", "energy_above_hull_meV_per_atom": 12, "magnetic_order": "none"}, "notes_on_the_results": {"notes": ["The basins leave out 2% of the cell, where the density is under 0.001 electrons per bohr³.", "The remaining notes are on the crystal's structure and ground state.", "The crystal lies 12 meV per atom above another structure of this formula, a measured one (COD 1534936) in space group P2_1/c."]}, "run_times": {"this_property": ["Our DFT code, r²SCAN+rVV10 single point with Bader charges (12 atoms, 150 k-points): 42 s on 4 vCPUs (Intel Xeon)."]}}